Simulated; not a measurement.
{"formula": "SrInBi4", "space_group": "Cmcm", "property": "electric field gradients and quadrupole couplings", "method": {"name": "r²SCAN+rVV10", "program": "dft", "known_error": "In our tests on 74 crystals, 83 quadrupole couplings of various elements lay typically 10% from the measured ones, and within 25% four times in five, though small ones can be far off."}, "notes": ["The gradients are for atoms at rest. Vzz is the tensor's principal value of largest size. A coupling is the size of eQVzz/h, for the isotope's tabulated quadrupole moment Q (Stone, IAEA, INDC(NDS)-0833, 2021, and for Bi arXiv:2503.19488). A site's number counts its element's sites in the structure's order. The gradients are calculated with harder PAW data than usual, which can change the gradients at elements other than Bi by about a tenth.", "Spin–orbit coupling is left out, which can move the gradients at and beside In and Bi. In our tests it moved some heavy elements' by next to nothing, and Bi's in Bi₂Se₃ by over half."], "caution": "Some of these results are doubtful; see the notes after them.", "structure": {"cell": {"a": 6.846, "b": 18.488, "c": 6.248}, "sites": [["Sr", "4c", 0, 0.0996, 0.25], ["In", "4c", 0, 0.5952, 0.25], ["Bi", "8g", 0.2297, 0.4324, 0.25], ["Bi", "8g", 0.2771, 0.2631, 0.25]], "relaxed_in": "r²SCAN+rVV10", "starting_structure": "a calculated one from the Alexandria database"}, "values": {"sites": {"Sr": {"Vzz_1e21_V_per_m2": -2.95, "asymmetry": 0.21, "isotope": "87Sr", "quadrupole_coupling_size_MHz": 21.8, "highest_NQR_line_MHz": 3.61}, "In": {"Vzz_1e21_V_per_m2": -9.42, "asymmetry": 0.69, "isotope": "115In", "quadrupole_coupling_size_MHz": 176, "highest_NQR_line_MHz": 28.1}, "Bi1": {"Vzz_1e21_V_per_m2": -45.4, "asymmetry": 0.62, "Vzz_axis": "along c", "isotope": "209Bi", "quadrupole_coupling_size_MHz": 463, "highest_NQR_line_MHz": 74.8}, "Bi2": {"Vzz_1e21_V_per_m2": -26.6, "asymmetry": 0.44, "Vzz_axis": "at 64° to its shortest bond (to Bi)", "isotope": "209Bi", "quadrupole_coupling_size_MHz": 272, "highest_NQR_line_MHz": 44.6}}}, "ground_state": {"method": "r²SCAN+rVV10", "program": "dft", "energy_above_hull_meV_per_atom": 120, "magnetic_order": "none"}, "notes_on_the_results": {"notes": ["At Bi2, a coarser mesh of k-points changes the gradient by 5%.", "By Löwdin's projections, Bi1's p orbital along the axis of Vzz holds 1.21 electrons, and the two across it 1.01 each on average; Bi2's p orbital along the axis of Vzz holds 1.13 electrons, and the two across it 1.00 each on average. These counts move charge from anions to cations, so they compare only between sites with like neighbours, and to about 0.03 electron. In our tests such counts followed large changes of a gradient, but not always those of about 10%.", "At Sr and In, a coarser mesh of k-points may change the gradient by up to a quarter, or by 0.04 × 10²¹ V/m² where it is small.", "The remaining notes are on the crystal's structure and ground state.", "The crystal's relaxation moved far from the starting structure."]}, "run_times": {"this_property": ["r²SCAN+rVV10 single point with electric field gradients, 2 runs (12 atoms, 800 eV cutoff): 42 s (480 k-points) and 97 s (216 k-points) on 16 vCPUs.", "r²SCAN+rVV10 single point (12 atoms, 216 k-points): 31 s on 16 vCPUs (Intel Xeon).", "Together these used 45 vCPU-minutes."]}}